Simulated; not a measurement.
{"material": "amorphous Zr₃₇Al₃₄Ta₂₉ oxide", "nominal_atomic_percent": {"Al": 11.43, "O": 66.39, "Ta": 9.75, "Zr": 12.44}, "how_its_cells_were_made": "The learned potential PET-MAD-S 1.6 cooled 6 melts of about 102 atoms (starting temperature 4100 to 4500 K) at 89 to 99 K/ps, with its pressure corrected to DFT's, to 45% of their starting temperature, and then to 300 K in a few ps. VASP, in r²SCAN+rVV10 without spin, then relaxed each glass's atoms and volume at 0 K. Springs kept the hot anions from pairing. So fast a quench leaves more disorder than a real glass has, and the composition may really crystallise or unmix.", "cell": "Number 2 of 6. One cell's values scatter about the glass's.", "atoms_in_the_cell": {"Al": 12, "O": 69, "Ta": 10, "Zr": 13}, "structure": {"method": "A learned potential's quench, last relaxed in r²SCAN+rVV10 by our DFT code.", "cubic_cell_side_angstrom": 10.848, "positions_angstrom": {"Al": [[8.67, 4.18, 9.59], [10.27, 3.87, 7.26], [2.52, 8.5, 5.03], [8.5, 6.41, 0.9], [5.39, 3.1, 4.25], [6.97, 1.63, 10.21], [8.98, 2.93, 4.85], [8.41, 0.13, 5.47], [0.27, 0.84, 4.51], [0.47, 6.53, 2.34], [6.97, 3.98, 6.84], [3.84, 8.61, 7.71]], "O": [[0.15, 0.16, 0.92], [5.07, 8.88, 1.03], [4.43, 6.42, 1.65], [10.26, 4.5, 8.92], [7.61, 4.72, 8.33], [3.71, 9.0, 9.57], [1.56, 0.35, 7.68], [8.73, 3.19, 6.57], [7.09, 6.19, 1.97], [6.92, 0.13, 6.4], [0.49, 5.33, 3.63], [1.52, 3.1, 2.37], [1.85, 0.69, 3.66], [8.18, 0.5, 0.28], [3.67, 2.66, 7.8], [0.13, 6.94, 10.22], [4.92, 10.01, 7.43], [5.68, 1.57, 3.33], [1.45, 9.84, 5.37], [3.02, 5.35, 4.15], [5.49, 4.95, 7.44], [5.99, 2.81, 5.88], [10.67, 3.43, 0.46], [4.98, 9.93, 3.96], [8.66, 4.22, 3.67], [2.53, 5.31, 6.93], [10.32, 10.47, 3.44], [2.16, 3.82, 9.5], [7.94, 9.46, 4.72], [8.57, 8.18, 1.0], [6.1, 7.42, 4.23], [3.03, 0.92, 9.88], [4.01, 8.27, 5.91], [6.0, 4.44, 3.33], [8.57, 2.46, 9.8], [7.31, 5.32, 5.71], [8.54, 6.88, 9.04], [1.27, 7.35, 5.35], [10.01, 5.7, 1.49], [1.98, 8.56, 7.7], [9.71, 8.77, 6.59], [2.16, 9.16, 0.53], [3.39, 0.13, 1.84], [3.89, 0.85, 5.58], [9.28, 2.1, 1.96], [2.79, 8.51, 3.29], [10.64, 5.14, 6.16], [10.59, 9.26, 8.86], [8.87, 7.05, 3.77], [7.89, 4.99, 0.05], [5.25, 5.32, 10.06], [2.6, 6.41, 9.77], [7.39, 10.06, 2.25], [7.02, 7.86, 7.24], [10.62, 2.54, 4.34], [5.69, 0.21, 10.69], [4.61, 7.05, 8.3], [0.84, 2.85, 7.15], [6.64, 2.6, 0.9], [10.14, 0.39, 6.01], [6.37, 7.6, 10.1], [1.77, 5.64, 1.43], [7.84, 9.75, 9.17], [4.12, 3.8, 1.28], [3.68, 2.84, 3.84], [0.19, 8.24, 2.42], [6.22, 2.0, 8.69], [8.16, 1.46, 4.32], [0.36, 1.65, 9.57]], "Ta": [[1.91, 2.08, 8.46], [2.87, 4.31, 2.55], [3.84, 10.51, 0.04], [6.52, 6.4, 8.49], [8.8, 8.5, 8.24], [7.42, 5.87, 3.97], [3.84, 0.81, 3.77], [1.43, 5.56, 5.4], [9.99, 1.58, 0.13], [0.51, 9.82, 6.98]], "Zr": [[6.01, 9.19, 5.69], [0.85, 5.09, 10.41], [9.03, 8.92, 3.04], [4.39, 7.2, 10.6], [6.0, 4.58, 1.12], [7.46, 1.24, 2.32], [4.71, 8.05, 2.89], [3.71, 4.83, 8.39], [1.28, 10.01, 2.23], [10.43, 3.76, 2.52], [5.25, 1.22, 7.19], [1.42, 8.27, 9.7], [7.1, 9.42, 0.23]]}}, "density": {"method": "The volume that VASP's r²SCAN+rVV10 gave after the learned potential's quench.", "known_error": "It was 4% from the measured density (root mean square) in 45 oxide glasses and dense films.", "g_per_cm3": 5.75}, "thermal_conductivity": {"method": "Calculated by the harmonic theory of Allen and Feldman, in r²SCAN+rVV10 without spin, by our plane-wave PAW DFT code. That relaxed the cell's atoms again at its volume, to 0.003 eV/Å, and found its force constants by perturbation theory, at 500 eV and Γ. They were interpolated to 4×4×4 wavevectors, with the long-ranged forces of the Born charges. A mode's diffusivity sums its couplings to the others by the heat flux, and we gave that sum's delta function a Gaussian's standard deviation of 1.2 meV, which is four spacings of the lower half of the modes. The modes have Bose–Einstein statistics, and the structure is frozen at every temperature. Anharmonicity, the long free paths of sound waves, any electrons' heat and a film's interfaces are left out.", "known_error": "It usually reads low, and it failed its check on films. For about 55 bulk oxide glasses at room temperature, it gave a median 0.8 of the measured value, and 0.65 to 1.1 for eight in ten. About a quarter of those were measured as diffusivities, which we multiplied by our own heat capacities. For 19 oxide and nitride films the median was 0.8 too, but that range was 0.5 to 1.6, and it predicted the changes between one laboratory's films no better than assuming none. In–Zn and In–Ga–Zn oxides read 0.45 to 0.75, and no oxide of Hf or Zr could be checked. Other temperatures are nearly unchecked, and the cold values can be much lower still, as Si₃N₄'s was at 100 K.", "at_300_k_w_per_m_k": 0.912, "along_x_y_and_z_at_300_k_w_per_m_k": [0.919, 0.9, 0.916], "by_temperature_w_per_m_k": {"100 K": 0.414, "150 K": 0.597, "200 K": 0.735, "250 K": 0.837, "300 K": 0.912, "400 K": 1.01, "500 K": 1.06, "600 K": 1.1}}, "dielectric_response": {"method": "Perturbation theory in r²SCAN+rVV10 by our DFT code, on a shifted 2×2×2 mesh, with the ions' part from the harmonic modes at Γ. One soft mode can dominate that part in a cell.", "known_error": "These weren't themselves checked against measurements. In 356 oxide cells both constants were a median 2% above those of a method in VASP, whose static constant erred by about 25% against measured oxides. That one was 1.6 to 1.8 times too high for five of nine films with much La or Zr, and only 0.4 to 0.6 of the four highest measured constants, those of Nb₂O₅, SrTa₂O₆, LaLuO₃ and a bismuth borate.", "electronic_dielectric_constant": 4.06, "static_dielectric_constant": 18.3, "mean_born_charges_e": {"Al": 3.07, "O": -2.33, "Ta": 5.89, "Zr": 5.01}}, "run_times": ["r²SCAN+rVV10 relaxation, perturbation theory with a field and Allen–Feldman sums in our DFT code (104 atoms): 536 s on 16 vCPUs (AMD EPYC)."]}